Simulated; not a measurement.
{"formula": "YCoBN", "space_group": "P4/nmm", "property": "Bader charges", "method": {"name": "r²SCAN, with Bader's analysis of the density", "program": "our DFT code", "known_error": "In our tests on over 100 crystals, our DFT code's and VASP's mean charges of an element differed by 0.01 e in the median, and by about 0.3 e at most, in perchlorates, where our DFT code's match a calculation with all the electrons."}, "notes": ["A Bader charge is not an oxidation state: in a salt it's usually smaller, and in an alloy it also counts how the atoms share the space.", "Our own script averages the atoms' charges, and gives any maximum of the density on a bond between two like atoms of a non-metal or metalloid to those atoms.", "Electrons between the atoms, as in an electride, count as an atom's unless the density has a maximum there."], "structure": {"origin_choice": 2, "cell": {"a": 3.465, "c": 7.458}, "sites": [["Y", "2c", 0.25, 0.25, 0.3314], ["Co", "2a", 0.75, 0.25, 0], ["B", "2c", 0.25, 0.25, 0.8519], ["N", "2c", 0.25, 0.25, 0.6482]], "relaxed_in": "r²SCAN", "starting_structure": "a calculated one, made by putting other elements into a structure from the Materials Project or the Crystallography Open Database and relaxing it with the learned potential PET-OMat"}, "values": {"mean_charges_e": {"Y": 1.94, "Co": -0.2, "B": 0.33, "N": -2.08}, "mean_basin_volumes_Å3": {"Y": 12.6, "Co": 11.6, "B": 6.6, "N": 14.0}}, "ground_state": {"method": "r²SCAN", "program": "our DFT code", "energy_above_hull_meV_per_atom": 0, "magnetic_order": "none"}, "run_times": {"this_property": ["Our DFT code, r²SCAN single point with Bader charges (8 atoms, 968 k-points): 23 s on 4 vCPUs (AMD EPYC)."]}}